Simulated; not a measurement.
{"material": "amorphous Si₀.₆La₀.₄O₁.₈ on monolayer MoTe₂", "family": "amorphous insulators on monolayer channels", "design": {"channel": "MoTe2", "host": "Si", "guest": "La", "share": 0.4, "nitrogen": 0}, "what": "one cell of amorphous Si₀.₆La₀.₄O₁.₈", "formula": "La16O72Si24", "method": "Quenched from the melt with the learned potential PET-MAD, which also gave the vibrations, and relaxed with its cell in r²SCAN (our DFT code). The gap with vibrations is from one snapshot, so its difference from the gap at rest is noisy. A gap is at Γ. It passes over one filled level for every 20 anions, and up to as many empty ones that are spread over fewer than ten atoms. The optical permittivity is from r²SCAN in VASP.", "check_against_measurements": {"summary": "This method failed its check, against 20 barriers for holes by photoemission on MoS₂ and WS₂ of one or more layers. A change of insulator was 1.31 eV off (root mean square), where 0.5 was allowed and predicting no change gives 1.28. The values were 1.0 eV off, and the worst, one each of TiO₂ and ZnO, 2.5 eV. Three changes of channel on silica were 0.95 eV off, against 0.57. Six conduction edges by internal photoemission were from 0.4 eV too low to 1.4 eV too high. These figures are from before hydrogen was tethered to the anions in the melt. The channel's gap, which the barrier for electrons subtracts, is unchecked, as are the density, the permittivity and the bonds.", "properties": {}}, "caveats": ["By our own rule, a cell is partly crystallised if its cations' strongest Bragg peak is over half a perfect crystal's. Glassy ones have 0.15 to 0.4 of it, and some lie between.", "The hybrid's gaps of these glasses can miss those of real films by about 2 eV either way. Silica's is 9.9 eV against a measured 8.9 (Afanas'ev and Stesmans, 2000)."], "quench_ps": 13.8, "partly_crystallised": false, "density_g_cm3": 4.149, "optical_permittivity_zz": 3.063, "gap_ev": {"r2scan": 4.859, "hse06": 6.135, "dielectric_dependent_pbe0": 7.612, "dielectric_dependent_pbe0_with_vibrations": 7.229}, "cations": {"La": {"anions_around": 7.312, "median_bond_angstrom": 2.551}, "Si": {"anions_around": 4.0, "median_bond_angstrom": 1.63}}, "largest_force_left_ev_angstrom": 0.026, "structure_from_learned_potential": {"lattice_angstrom": [[11.767, 0.0, 0.0], [0.0, 11.767, 0.0], [0.0, 0.0, 11.767]], "sites_fractional": [["O", 0.6044, 0.5621, 0.3808], ["La", 0.769, 0.8745, 0.505], ["La", 0.3928, 0.9162, 0.9529], ["La", 0.7854, 0.08, 0.7759], ["Si", 0.6844, 0.7859, 0.783], ["O", 0.3998, 0.7841, 0.5456], ["O", 0.8073, 0.2025, 0.6106], ["O", 0.3187, 0.3837, 0.6003], ["Si", 0.0173, 0.1067, 0.9329], ["O", 0.1836, 0.7438, 0.6924], ["O", 0.1078, 0.8635, 0.0464], ["Si", 0.3736, 0.4032, 0.7221], ["La", 0.2935, 0.6146, 0.6037], ["O", 0.5044, 0.7559, 0.3447], ["O", 0.5763, 0.918, 0.0857], ["O", 0.2442, 0.9591, 0.6201], ["O", 0.8589, 0.6238, 0.9747], ["O", 0.2662, 0.7498, 0.2005], ["O", 0.7149, 0.7587, 0.3189], ["La", 0.1472, 0.3242, 0.5143], ["Si", 0.274, 0.8854, 0.2295], ["Si", 0.9753, 0.3095, 0.7985], ["La", 0.9804, 0.9315, 0.1736], ["La", 0.1446, 0.9952, 0.4505], ["O", 0.792, 0.089, 0.1961], ["O", 0.1381, 0.5278, 0.5215], ["Si", 0.7836, 0.1424, 0.0663], ["O", 0.9752, 0.71, 0.264], ["O", 0.4673, 0.3979, 0.0882], ["La", 0.7954, 0.6571, 0.1704], ["O", 0.2498, 0.166, 0.3878], ["Si", 0.9071, 0.6705, 0.855], ["O", 0.8327, 0.0921, 0.4163], ["O", 0.2069, 0.5715, 0.0978], ["O", 0.5335, 0.2023, 0.5507], ["O", 0.3219, 0.6404, 0.4006], ["Si", 0.5345, 0.2447, 0.4195], ["O", 0.1805, 0.9137, 0.8383], ["Si", 0.5635, 0.5556, 0.805], ["O", 0.3753, 0.8514, 0.7629], ["Si", 0.6192, 0.6985, 0.4], ["O", 0.7231, 0.2595, 0.0535], ["Si", 0.8719, 0.1492, 0.297], ["Si", 0.3062, 0.6683, 0.0929], ["O", 0.9998, 0.1689, 0.8102], ["O", 0.6347, 0.345, 0.4234], ["O", 0.0121, 0.7582, 0.8754], ["O", 0.8457, 0.2819, 0.3029], ["Si", 0.697, 0.9051, 0.027], ["Si", 0.8934, 0.1206, 0.541], ["O", 0.9771, 0.9758, 0.9053], ["O", 0.4846, 0.4942, 0.7037], ["O", 0.334, 0.8829, 0.3596], ["O", 0.13, 0.1229, 0.0026], ["O", 0.3343, 0.232, 0.1775], ["Si", 0.4878, 0.1868, 0.8485], ["O", 0.9534, 0.4267, 0.1658], ["O", 0.9114, 0.7119, 0.4873], ["O", 0.9916, 0.4321, 0.393], ["O", 0.8369, 0.3114, 0.804], ["O", 0.0228, 0.1562, 0.5167], ["O", 0.1581, 0.9494, 0.2552], ["O", 0.6496, 0.7228, 0.5286], ["O", 0.4195, 0.3134, 0.3778], ["O", 0.3622, 0.9498, 0.1506], ["O", 0.8854, 0.0051, 0.6175], ["O", 0.2579, 0.3474, 0.0088], ["La", 0.1561, 0.5781, 0.3142], ["Si", 0.0748, 0.8723, 0.9167], ["Si", 0.5133, 0.5251, 0.0588], ["O", 0.4443, 0.205, 0.9807], ["O", 0.6219, 0.1976, 0.8123], ["O", 0.7367, 0.0365, 0.9867], ["O", 0.7997, 0.8497, 0.0979], ["O", 0.5579, 0.1526, 0.3227], ["O", 0.9554, 0.9019, 0.3784], ["La", 0.4712, 0.9672, 0.6188], ["Si", 0.9921, 0.7684, 0.3913], ["Si", 0.697, 0.4668, 0.4147], ["Si", 0.3845, 0.7613, 0.4131], ["O", 0.0192, 0.3644, 0.9205], ["O", 0.2849, 0.4832, 0.79], ["O", 0.6761, 0.4791, 0.8105], ["O", 0.9162, 0.1546, 0.0199], ["O", 0.7901, 0.4868, 0.3105], ["O", 0.5891, 0.6871, 0.7709], ["O", 0.3128, 0.7359, 0.9762], ["O", 0.0314, 0.3598, 0.6851], ["O", 0.4263, 0.2917, 0.78], ["O", 0.6729, 0.8346, 0.9116], ["La", 0.7931, 0.4213, 0.9674], ["La", 0.149, 0.5219, 0.912], ["La", 0.5391, 0.9713, 0.2797], ["Si", 0.3763, 0.2987, 0.0594], ["O", 0.4926, 0.5478, 0.9223], ["O", 0.2103, 0.365, 0.3028], ["O", 0.9666, 0.5667, 0.7886], ["O", 0.4313, 0.615, 0.1249], ["O", 0.5917, 0.9531, 0.4665], ["O", 0.1246, 0.7618, 0.4215], ["La", 0.1067, 0.2773, 0.1235], ["La", 0.9491, 0.5454, 0.5871], ["O", 0.0001, 0.1272, 0.2554], ["O", 0.6719, 0.899, 0.7047], ["La", 0.6616, 0.3326, 0.6536], ["Si", 0.3089, 0.2658, 0.3122], ["Si", 0.9037, 0.4062, 0.2924], ["Si", 0.2437, 0.8629, 0.7207], ["O", 0.4496, 0.0609, 0.8128], ["O", 0.6474, 0.5379, 0.084], ["O", 0.7617, 0.4752, 0.5355], ["O", 0.8123, 0.7314, 0.7716]]}, "structure_after_r2scan": {"lattice_angstrom": [[11.84, -0.302, -0.104], [-0.302, 11.66, 0.195], [-0.104, 0.195, 11.748]], "sites_fractional": [["O", 0.6164, 0.559, 0.3689], ["La", 0.7684, 0.8738, 0.505], ["La", 0.4084, 0.8901, 0.9423], ["La", 0.7696, 0.0743, 0.7804], ["Si", 0.6795, 0.8029, 0.7839], ["O", 0.405, 0.7848, 0.5345], ["O", 0.8074, 0.2047, 0.6178], ["O", 0.3217, 0.3785, 0.6097], ["Si", 0.9915, 0.1125, 0.9347], ["O", 0.1894, 0.7174, 0.7095], ["O", 0.115, 0.872, 0.0404], ["Si", 0.3718, 0.4011, 0.7348], ["La", 0.3091, 0.6082, 0.5993], ["O", 0.5071, 0.7456, 0.3361], ["O", 0.573, 0.8377, 0.0798], ["O", 0.2371, 0.9371, 0.6083], ["O", 0.847, 0.6394, 0.9712], ["O", 0.2648, 0.7408, 0.1857], ["O", 0.7155, 0.7706, 0.3198], ["La", 0.1494, 0.3254, 0.5185], ["Si", 0.2785, 0.8797, 0.2128], ["Si", 0.9759, 0.3305, 0.8022], ["La", 0.9921, 0.951, 0.1639], ["La", 0.1393, 0.9993, 0.4402], ["O", 0.8172, 0.0896, 0.2022], ["O", 0.148, 0.5268, 0.5235], ["Si", 0.7667, 0.1386, 0.0793], ["O", 0.9664, 0.7077, 0.2611], ["O", 0.4786, 0.3849, 0.1026], ["La", 0.7847, 0.6682, 0.1698], ["O", 0.2538, 0.1668, 0.4036], ["Si", 0.8968, 0.6853, 0.8507], ["O", 0.8362, 0.0902, 0.4279], ["O", 0.1965, 0.5483, 0.0958], ["O", 0.5352, 0.1873, 0.5491], ["O", 0.3191, 0.6391, 0.3958], ["Si", 0.5377, 0.2373, 0.4177], ["O", 0.1909, 0.9064, 0.8306], ["Si", 0.5627, 0.557, 0.8143], ["O", 0.3783, 0.8412, 0.7524], ["Si", 0.6213, 0.6955, 0.3958], ["O", 0.7407, 0.2683, 0.0725], ["Si", 0.8904, 0.1466, 0.3104], ["Si", 0.2992, 0.647, 0.0896], ["O", 0.9984, 0.1906, 0.8194], ["O", 0.6414, 0.339, 0.4251], ["O", 0.0138, 0.7638, 0.8707], ["O", 0.8646, 0.2791, 0.3112], ["Si", 0.6862, 0.9002, 0.0344], ["Si", 0.8921, 0.1224, 0.555], ["O", 0.9906, 0.9819, 0.8897], ["O", 0.4814, 0.5011, 0.7108], ["O", 0.3472, 0.8783, 0.3397], ["O", 0.0675, 0.1376, 0.0429], ["O", 0.3347, 0.2239, 0.1878], ["Si", 0.4907, 0.1826, 0.8575], ["O", 0.9589, 0.4378, 0.1646], ["O", 0.9016, 0.7151, 0.4843], ["O", 0.9961, 0.4456, 0.3913], ["O", 0.8384, 0.3327, 0.8027], ["O", 0.0231, 0.1581, 0.5344], ["O", 0.1687, 0.9424, 0.2484], ["O", 0.6447, 0.7137, 0.5269], ["O", 0.4279, 0.3117, 0.3798], ["O", 0.3667, 0.9444, 0.1285], ["O", 0.8756, 0.0045, 0.6327], ["O", 0.28, 0.3269, 0.0009], ["La", 0.1463, 0.5839, 0.3137], ["Si", 0.0816, 0.8806, 0.9103], ["Si", 0.5125, 0.5169, 0.0655], ["O", 0.4586, 0.1921, 0.9929], ["O", 0.6238, 0.2014, 0.8205], ["O", 0.6669, 0.0396, 0.0524], ["O", 0.8039, 0.8636, 0.0901], ["O", 0.5541, 0.1482, 0.3194], ["O", 0.9557, 0.9039, 0.3699], ["La", 0.4715, 0.9726, 0.602], ["Si", 0.9839, 0.7688, 0.3848], ["Si", 0.7049, 0.4639, 0.4087], ["Si", 0.3904, 0.7593, 0.4026], ["O", 0.0222, 0.3914, 0.9204], ["O", 0.2812, 0.4793, 0.7927], ["O", 0.6748, 0.4867, 0.8121], ["O", 0.8571, 0.1118, 0.9765], ["O", 0.7941, 0.4812, 0.303], ["O", 0.5871, 0.6971, 0.7986], ["O", 0.297, 0.7076, 0.9644], ["O", 0.0344, 0.3791, 0.6872], ["O", 0.4286, 0.2909, 0.793], ["O", 0.686, 0.8878, 0.895], ["La", 0.7991, 0.431, 0.9691], ["La", 0.148, 0.5744, 0.8772], ["La", 0.5491, 0.9661, 0.2655], ["Si", 0.389, 0.2817, 0.0675], ["O", 0.4901, 0.5345, 0.9279], ["O", 0.2181, 0.3652, 0.306], ["O", 0.9451, 0.582, 0.7819], ["O", 0.4231, 0.5996, 0.1234], ["O", 0.5909, 0.9475, 0.4524], ["O", 0.1147, 0.7566, 0.4206], ["La", 0.1275, 0.325, 0.1096], ["La", 0.9595, 0.551, 0.582], ["O", 0.0186, 0.1218, 0.2864], ["O", 0.6554, 0.9024, 0.6892], ["La", 0.6687, 0.3385, 0.6576], ["Si", 0.3118, 0.2654, 0.3186], ["Si", 0.9095, 0.4102, 0.2895], ["Si", 0.2452, 0.8486, 0.7169], ["O", 0.4515, 0.056, 0.8171], ["O", 0.6456, 0.5423, 0.0881], ["O", 0.7694, 0.4771, 0.5305], ["O", 0.8065, 0.7577, 0.7721]]}, "run_times": ["r²SCAN and HSE06 on the channel in our DFT code, 2 runs (3 to 12 atoms): 17 to 235 s each on 16 vCPUs (AMD EPYC, Intel Xeon).", "melt, quench and vibrations of the glass with PET-MAD, 6 runs (112 atoms): 1,949 to 2,708 s each on 4 vCPUs (AMD EPYC).", "r²SCAN relaxation of the glass in our DFT code, 6 runs (112 atoms): 209 to 543 s each on 16 vCPUs (AMD EPYC).", "levels of the glass in our DFT code, once with HSE06 and twice with dielectric-dependent PBE0, 6 runs (112 atoms): 307 to 638 s each on 16 vCPUs (AMD EPYC).", "melt and quench of the film with PET-MAD, 16 runs (152 atoms): 1,329 to 2,670 s each on 4 vCPUs (AMD EPYC, Intel Xeon).", "relaxation of the sheet on the film with PET-MAD and D3, 16 runs (188 atoms): 580 to 954 s each on 4 vCPUs (AMD EPYC).", "r²SCAN+rVV10 relaxation of the stack in our DFT code, 16 runs (188 atoms): 109 to 526 s each on 16 vCPUs (AMD EPYC, Intel Xeon)."]}